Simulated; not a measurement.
{"formula": "PuSb", "space_group": "Fm-3m", "property": "plasma frequency and Fermi velocity", "method": {"name": "r²SCAN+rVV10", "program": "The DFT code and BoltzTraP2 26.3.1", "known_error": "In our tests on 28 metals, its plasma frequencies missed the measured ones by 13% in the median and were mostly too high, most of all in the magnets Fe and FeSn, at 1.7 and 2.6 times the measured."}, "notes": ["BoltzTraP2 interpolated the bands from 3848 irreducible k-points. The sums over the Fermi surface are at 300 K, without spin–orbit coupling, averaged over magnetic domains. The plasma frequency is Drude's, unscreened. All electrons are taken to have one mean free path λ, which isn't calculated. Correlations that make electrons heavier are left out.", "In reality an actinide's 5f bands are much changed by spin–orbit coupling and by correlation, which are left out, so these figures are only a rough guide wherever those bands reach the Fermi level.", "These are the figures of the magnetic order that is given, and can change much with that order.", "The remaining notes are on the crystal's structure and ground state.", "A partly filled 5f shell has several states in r²SCAN, and a calculation can end in one that is up to 0.1 eV per atom above the lowest, with another gap and another ranking of the magnetic orders. In our tests, r²SCAN's volumes for metals with moments on plutonium ran from 6% too small to 10% too large.", "The ground state's moments on plutonium are the spins alone, without the orbital moments that spin–orbit coupling brings. The real moments on plutonium, and their order, may be quite different, and in many such metals they vanish.", "DFT can miss strong correlation in the 5f bands of plutonium, so the real states at the Fermi level may be quite different.", "r²SCAN+rVV10 can give a metal moments that are too large, or that the real one lacks, and can choose the wrong order."], "caution": "The crystal's structure or ground state is in some doubt; see the notes after the results.", "values": {"plasma_frequency_eV": 1.59, "rms_fermi_velocity_1e5_m_per_s": 3.48, "resistivity_times_mean_free_path_1e-16_ohm_m2": 83.4}, "structure": {"cell": {"a": 6.324}, "sites": [["Pu", "4a", 0, 0, 0], ["Sb", "4b", 0.5, 0.5, 0.5]], "relaxed_in": "r²SCAN+rVV10", "starting_structure": "a measured one from the Crystallography Open Database"}, "ground_state": {"method": "r²SCAN+rVV10", "program": "dft", "energy_above_hull_meV_per_atom": 0, "magnetic_order": "antiferromagnetic"}, "notes_on_the_results": {"notes": ["On their own k-mesh, these sums have 0.25 states per eV and atom at the Fermi level.", "The remaining notes are on the crystal's structure and ground state.", "In its magnetic order, a distortion strains the crystal by up to 0.2%, which is averaged out in the structure that is given.", "Spin–orbit coupling takes the ground state's density of states at the Fermi level from 0.28 to 2.41 per eV per atom. So large a change may come from a sharp peak, and is then unreliable."]}, "run_times": {"this_property": ["r²SCAN+rVV10 single point with band energies, 17 runs (8 atoms, 864 k-points, spin-polarised): from 48 s (bands at 38 k-points) to 2.4 min (bands at 641 k-points) on 16 vCPUs, summing to 26 min.", "BoltzTraP2, band interpolation and Boltzmann transport, 5 runs (8 atoms): from 5 s (20 bands, 89 irreducible k-points) to 19 s (20 bands, 1,352 irreducible k-points) on 4 vCPUs (AMD EPYC), summing to 44 s.", "BoltzTraP2, band interpolation and Boltzmann transport (8 atoms, 20 bands, 3,848 irreducible k-points): 74 s on 32 vCPUs (AMD EPYC).", "Together these used 7.6 vCPU-hours."]}}